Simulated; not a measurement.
{"formula": "Ac2Sn2O7", "space_group": "Fd-3m", "property": "effective masses", "method": {"name": "r²SCAN without spin–orbit coupling or phonons, as the bare bands' conductivity masses, averaged over each edge's carriers at 300 K", "program": "The DFT code and BoltzTraP2 26.3.1", "known_error": "In our tests against HSE06 with spin–orbit coupling, r²SCAN's mean masses were 8% off for the electrons of 12 semiconductors and 13% off for the holes of nine, which were mostly too light."}, "notes": ["The distance to the next band is the least at one k-point, among the states within 0.1 eV of the edge.", "Spin–orbit coupling on its heavy atoms can change the masses markedly.", "The remaining notes are on the crystal's structure and ground state.", "The gap in r²SCAN is typically 20 to 30% too narrow, by our tests.", "With spin–orbit coupling a gap in r²SCAN is usually too narrow, so it needn't be nearer the real one than the gap without."], "structure": {"origin_choice": 2, "cell": {"a": 10.928}, "sites": [["Ac", "16c", 0, 0, 0], ["Sn", "16d", 0.5, 0.5, 0.5], ["O", "8a", 0.125, 0.125, 0.125], ["O", "48f", 0.4239, 0.125, 0.125]], "relaxed_in": "r²SCAN", "starting_structure": "a calculated one from the Alexandria database"}, "values": {"electron_mass_mₑ": 0.31, "electron_density_of_states_mass_mₑ": 0.3, "effective_density_of_conduction_states_at_300_K_per_cm3": 4.1e+18, "conduction_bottom_at": "Γ", "distance_to_the_next_conduction_band_eV": 2.55, "hole_mass_mₑ": 2.2, "hole_density_of_states_mass_mₑ": 4.9, "effective_density_of_valence_states_at_300_K_per_cm3": 2.8e+20, "valence_top_at": "Γ", "distance_to_the_next_valence_band_eV": 0.0}, "ground_state": {"method": "r²SCAN", "program": "dft", "energy_above_hull_meV_per_atom": 0, "magnetic_order": "none"}, "notes_on_the_results": {"notes": ["Three bands meet at the valence top, to within 5 meV."]}, "run_times": {"this_property": ["r²SCAN single point with band energies, 2 runs (22 atoms, 3×3×3 k-mesh): 39 s (bands at 16 k-points) and 55 s (bands at 28 k-points) on 4 vCPUs (Intel Xeon).", "r²SCAN single point with band energies, 4 runs (22 atoms, 3×3×3 k-mesh): from 21 s (bands at 84 k-points) to 77 s (bands at 320 k-points) on 16 vCPUs (Intel Xeon), summing to 3.4 min.", "BoltzTraP2, band interpolation and Boltzmann transport (22 atoms, 10 bands, 214 irreducible k-points): 11 s on 4 vCPUs (AMD EPYC).", "Together these used 61 vCPU-minutes."]}}